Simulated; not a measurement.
{"formula": "Ba2RuOsO6", "space_group": "R-3m", "property": "magnetic ground state among collinear orders", "method": {"name": "r²SCAN", "program": "dft", "known_error": "On oxides and halides that come out as metals without a U in our tests, it told rightly whether a magnet has a net moment or is an antiferromagnet in 25 of 44, and gave moments to 32 of 38 that have no magnetic order. Its competing phases and elements may have used any of our builds. Put on one zero, their energies agreed within 0.13 meV per atom in nine of ten, but about one magnetic run in fifty ended in another state."}, "notes": ["The moments are spins alone, and a site's is that within a sphere whose radius is about 0.4 of its atom's shortest bond. That holds only a third to three quarters of a 4d or 5d ion's spin.", "A label such as Os1 counts that element's sites, in the structure's order.", "The values with spin–orbit coupling rest on a further run, with no atom moved and the spins started along c. All the others leave it out.", "Without a U, r²SCAN can turn an insulating oxide or halide with moments into a metal.", "The magnetic orders were compared without spin–orbit coupling, which is strong on Os, and can change which is lowest.", "r²SCAN can give a metal moments that are too large, or that the real one lacks, and can choose the wrong order."], "caution": "Some of these results are doubtful; see the notes after them.", "values": {"magnetic_order": "antiferromagnetic", "kind_of_order_is_decided_in_this_method": true, "net_moment_μB_per_formula_unit": 0.0, "site_moments_μB": {"Ru": [0.19, -0.19, 0.12, -0.12], "Os1": [0.94, -0.94], "Os2": [0.8, -0.8], "O1": [0.1, -0.1], "O2": [0.09, -0.09]}, "with_spin_orbit": {"sizes_of_spin_moments_μB": {"Ru": 0.15, "Os": 0.82}}, "without_it_on_the_same_k_points": {"sizes_of_spin_moments_μB": {"Ru": 0.15, "Os": {"from": 0.8, "to": 0.94}}}, "list_of_orders": [{"order": "the ground state's order (spins opposed in none of the Os1–Os1 pairs at 5.77 Å and half of the Os1–Os2 pairs at 5.80 Å)", "energy_meV_per_magnetic_atom": -15.7}, {"order": "spins opposed in none of the Os1–Os1 pairs at 5.77 Å and all of the Os1–Os2 pairs at 5.80 Å", "energy_meV_per_magnetic_atom": -10.7}, {"order": "parallel spins", "energy_meV_per_magnetic_atom": 0}]}, "structure": {"cell": {"a": 5.769, "c": 28.476}, "sites": [["Ba", "6c", 0, 0, 0.1255], ["Ba", "6c", 0, 0, 0.2879], ["Ru", "6c", 0, 0, 0.4114], ["Os", "3a", 0, 0, 0], ["Os", "3b", 0, 0, 0.5], ["O", "18h", 0.1568, 0.8432, 0.4575], ["O", "18h", 0.16, 0.84, 0.0393]], "relaxed_in": "r²SCAN", "starting_structure": "a calculated one from the Alexandria database"}, "ground_state": {"method": "r²SCAN", "program": "dft", "energy_above_hull_meV_per_atom": 7}, "notes_on_the_results": {"notes": ["By their coarse meshes of k-points, the list's energies can be several meV off.", "Spins are parallel out to 5.77 Å, and opposed in half of the Os1–Os2 pairs at 5.80 Å and in half at 8.18 Å. The spins form (001) layers 4.7 Å apart, two up and two down. The pairs that O bridges at over 140° are Os–O–Ru at 4.00 Å (178°), all opposed.", "This is the lowest state found from 18 collinear starts. The list's distances and energies, per Os, are from rougher runs with fewer k-points, on the structure relaxed from parallel spins. With the full k-points, and relaxed only where that promised a gain, this state lies 15.1 meV per Os below parallel spins. Relaxing this order promised next to no gain, so its structure is the one to which the parallel start relaxed. The list leaves out further states, from +3.5 up.", "The Os ions lie on a symmetry axis and, by a rough count from the net moment, may have their d level partly filled. Uniform strains that split it led to no clearly lower state, but no run started from a Jahn–Teller distortion that alternates from ion to ion. So r²SCAN could have missed a gap that needs such a distortion, or an order of the orbitals or charges.", "Spin–orbit coupling takes the ground state's density of states at the Fermi level from 0.25 to 0.31 per eV per atom."]}}